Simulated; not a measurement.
{"formula": "Fe8Ge2B3", "space_group": "Pmmn", "property": "plasma frequency and Fermi velocity", "method": {"name": "r²SCAN", "program": "The DFT code and BoltzTraP2 26.3.1", "known_error": "In our tests on 28 metals, its plasma frequencies missed the measured ones by 13% in the median and were mostly too high, most of all in the magnets Fe and FeSn, at 1.7 and 2.6 times the measured."}, "notes": ["BoltzTraP2 interpolated the bands from 2415 irreducible k-points. The sums over the Fermi surface are at 300 K, without spin–orbit coupling. The plasma frequency is Drude's, unscreened. All electrons are taken to have one mean free path λ, which isn't calculated. Correlations that make electrons heavier are left out.", "These are the figures of the magnetic order that is given, and can change much with that order.", "The remaining notes are on the crystal's structure and ground state.", "r²SCAN puts the magnetic metals Cr, Fe and Co too low in energy beside many of their compounds, so one that has been made can seem unstable, most of all where that element is among its competing phases.", "r²SCAN can give a metal moments that are too large, or that the real one lacks, and can choose the wrong order."], "structure": {"origin_choice": 2, "cell": {"a": 2.932, "b": 14.853, "c": 6.199}, "sites": [["Fe", "2a", 0.25, 0.25, 0.0797], ["Fe", "2b", 0.25, 0.75, 0.2892], ["Fe", "4e", 0.25, 0.0321, 0.2133], ["Fe", "4e", 0.25, 0.1106, 0.6349], ["Fe", "4e", 0.25, 0.6636, 0.6585], ["Ge", "4e", 0.25, 0.6197, 0.0387], ["B", "2a", 0.25, 0.25, 0.4706], ["B", "4e", 0.25, 0.5304, 0.5356]], "relaxed_in": "r²SCAN", "starting_structure": "a guess, made by putting other elements into another crystal's structure, and relaxing or resizing it with learned potentials"}, "values": {"plasma_frequency_eV": 2.65, "rms_fermi_velocity_1e5_m_per_s": 2.49, "resistivity_times_mean_free_path_1e-16_ohm_m2": 21.4, "lowest_plasma_frequency_eV": 2.55, "highest_plasma_frequency_eV": 2.84, "resistivity_times_mean_free_path_along_best_axis_1e-16_ohm_m2": 15.6, "resistivity_times_mean_free_path_along_worst_axis_1e-16_ohm_m2": 26.8, "spin_polarisation_of_current_percent": 58}, "ground_state": {"method": "r²SCAN", "program": "dft", "energy_above_hull_meV_per_atom": 35, "magnetic_order": "ferromagnetic"}, "notes_on_the_results": {"notes": ["The plasma frequency is 2.84 eV along a, 2.55 along b and 2.55 along c, with a root mean square of 2.65.", "The resistivity times λ is 15.6 × 10⁻¹⁶ Ω m² along a, 25.8 along b and 26.8 along c, with a harmonic mean of 21.4.", "The mean plasma frequency is 2.35 eV for the majority spin and 1.22 eV for the minority spin, which add in squares. In these sums the two spins have 0.14 and 0.31 states per eV and atom, with root-mean-square velocities of 3.95 and 1.38 × 10⁵ m/s. With one relaxation time, the current's spin polarisation is 58%, in favour of the majority spin."]}, "run_times": {"this_property": ["r²SCAN single point with band energies, 27 runs (26 atoms, 360 k-points, spin-polarised): from 64 s (bands at 68 k-points) to 2.1 min (bands at 160 k-points) on 16 vCPUs (AMD EPYC), summing to 47 min.", "BoltzTraP2, band interpolation and Boltzmann transport, 5 runs (26 atoms, 26 bands): from 5 s (68 irreducible k-points) to 39 s (2,415 irreducible k-points) on 4 vCPUs (AMD EPYC), summing to 70 s.", "Together these used 13 vCPU-hours."]}}